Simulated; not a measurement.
{"formula": "Li3CaCrN3", "space_group": "R-3", "property": "magnetic ground state among collinear orders", "method": {"name": "r²SCAN", "program": "dft", "known_error": "On insulators without a U in our tests, it told rightly whether a magnet has a net moment or is an antiferromagnet in 124 of 135, missed measured ordered moments by 0.4 μB on average, and gave an order to 9 of 22 that really have none. Its competing phases and elements may have used any of our builds. Put on one zero, their energies agreed within 0.13 meV per atom in nine of ten, but about one magnetic run in fifty ended in another state."}, "notes": ["The moments are spins alone, and a site's is that within a sphere whose radius is about 0.4 of its atom's shortest bond.", "r²SCAN puts the magnetic metals Cr, Fe and Co too low in energy beside many of their compounds, so this crystal's energy above the hull may be too high."], "caution": "Some of these results are doubtful; see the notes after them.", "values": {"magnetic_order": "antiferromagnetic", "kind_of_order_is_decided_in_this_method": true, "net_moment_μB_per_formula_unit": 0.0, "site_moments_μB": {"Cr": [0.55, -0.55], "N": [0.04, -0.04]}, "list_of_orders": [{"order": "the ground state's order (spins opposed in none of the Cr–Cr pairs at 2.27 Å and all at 5.08 Å)", "energy_meV_per_magnetic_atom": -1.7}, {"order": "parallel spins", "energy_meV_per_magnetic_atom": 0}, {"order": "spins opposed in none of the Cr–Cr pairs at 2.27 Å and 2/3 at 5.08 Å", "energy_meV_per_magnetic_atom": 0.1}, {"order": "spins opposed in none of the Cr–Cr pairs at 2.27 Å and 1/3 at 5.08 Å", "energy_meV_per_magnetic_atom": 0.8}, {"order": "spins opposed in all of the Cr–Cr pairs at 2.27 Å and 1/3 at 5.08 Å", "energy_meV_per_magnetic_atom": 167}]}, "structure": {"cell": {"a": 5.696, "c": 18.429}, "sites": [["Li", "18f", 0.0234, 0.3917, 0.3707], ["Ca", "6c", 0, 0, 0.1623], ["Cr", "6c", 0, 0, 0.4383], ["N", "18f", 0.0055, 0.3012, 0.5872]], "relaxed_in": "r²SCAN", "starting_structure": "a calculated one from the Open Quantum Materials Database"}, "ground_state": {"method": "r²SCAN", "program": "dft", "energy_above_hull_meV_per_atom": 1}, "notes_on_the_results": {"notes": ["By their coarse meshes of k-points, the list's energies can be several meV off.", "Spins are parallel out to 2.27 Å, and opposed in all of the Cr–Cr pairs at 5.08 Å and in none at 5.70 Å. The spins form (001) layers 2.3 to 3.9 Å apart, two up and two down.", "This is the lowest state found from ten collinear starts. The list's distances and energies, per Cr, are from rougher runs with fewer k-points, on the structure relaxed from parallel spins. With the full k-points, and relaxed only where that promised a gain, this state lies 1.7 meV per Cr below parallel spins. Relaxing this order promised next to no gain, so its structure is the one to which the parallel start relaxed. The list leaves out further states, from +89 up. In the list, the state at +167 is a metal.", "Without a U, the gap in r²SCAN of a compound with moments on an open d shell can be several times too narrow."]}}